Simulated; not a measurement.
{"formula": "BaPt2S3", "space_group": "P4_12_12", "property": "electronic permittivity and Born charges", "method": {"name": "HSE06 perturbation theory, with the ions held, on the structure from r²SCAN", "program": "dft", "known_error": "In our tests of HSE06 on 19 crystals without moments, the electronic permittivity was typically 2% from the measured one, and at worst 35% too low."}, "notes": ["Those differ slightly, which adds to the error of any difference between the runs, and can by itself fail a check.", "The structure's stability wasn't tested in HSE06.", "The values leave out spin–orbit coupling.", "The remaining notes are on the crystal's structure and ground state.", "The gap in r²SCAN is typically 20 to 30% too narrow, by our tests."], "caution": "Some of these results are doubtful; see the notes after them.", "structure": {"cell": {"a": 6.815, "c": 12.387}, "sites": [["Ba", "4a", 0.1768, 0.1768, 0], ["Pt", "8b", 0.0062, 0.25, 0.3749], ["S", "4a", 0.7444, 0.7444, 0], ["S", "8b", 0.165, 0.256, 0.7461]], "relaxed_in": "r²SCAN", "starting_structure": "a measured one from the Crystallography Open Database"}, "values": {"electronic_permittivity": null, "refractive_index": null, "principal_refractive_indices": null, "birefringence": null, "reflectance_below_the_gap": null, "electronic_polarisability_Å3_per_formula_unit": null, "electronic_permittivity_tensor": null, "born_charges_e": null}, "ground_state": {"method": "r²SCAN", "program": "dft", "energy_above_hull_meV_per_atom": 0, "magnetic_order": "none"}, "notes_on_the_results": {"notes": ["The numbers that follow are only as calculated, and are too unsure to count as results. The response to a field didn't converge with the k-points of our usual mesh, and a run on a finer one gave no result.", "Electronic permittivity ε∞, with the ions held: 6.26 in the plane of a and b and 7.39 along c, with a mean of 6.63. Well below the gap and above the vibrations, the mean gives a refractive index of 2.576, and the birefringence is 0.216, with the higher index for a field along c.", "Born charges in e, as means over directions: Ba +2.98 (principal values +2.68, +2.98 and +3.27), Pt −0.14 (principal values −1.75, +0.22 and +1.11), S1 +0.44 (principal values −0.14, +0.73 and +0.74), S2 −1.57 (principal values −1.86, −1.69 and −1.15).", "Where the gap without exact exchange is narrow or closed, as it is here, HSE06's electronic permittivity can be far off."]}, "run_times": {"this_property": ["HSE06 single point (24 atoms, 8 k-points): 33 s on 16 vCPUs (AMD EPYC).", "HSE06 DFPT permittivity and Born charges with their ground state (24 atoms, 8 k-points): 14 min on 32 vCPUs (AMD EPYC).", "r²SCAN DFPT permittivity and Born charges with their ground state (24 atoms, 8 k-points): 2.1 min on 16 vCPUs (AMD EPYC).", "r²SCAN DFPT permittivity and Born charges with their ground state (24 atoms, 36 k-points, further k-points of its own for the field's response): 2.9 min on 16 vCPUs (Intel Xeon).", "HSE06 DFPT permittivity and Born charges with their ground state, unfinished (24 atoms, 32 k-points): 10 h on 32 vCPUs (AMD EPYC).", "Together these used 329 vCPU-hours."]}}